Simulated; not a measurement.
{"material": "amorphous Hf₀.₆La₀.₄O₁.₅₄N₀.₁₇ on GaAs", "family": "amorphous insulators on silicon, germanium and other cubic channels", "design": {"channel": "GaAs", "host": "Hf", "guest": "La", "share": 0.4, "nitrogen": 0.1}, "what": "one periodic stack of amorphous Hf₀.₆La₀.₄O₁.₅₄N₀.₁₇ and GaAs(001), with two interfaces", "formula": "Ga48Hf27La18As40N8O81", "method": "A stack is periodic, with two abrupt interfaces on GaAs(001), and has no native oxide, interlayer, hydrogen or fixed charge. Both of the channel's faces end in Ga. The insulator has just enough extra anions to take the electrons of the faces' cut bonds. The insulator was melted and quenched between the faces by the learned potential PET-MAD, with every mass set to 25 u, under restraints that keep the channel whole, its back bonds free of anions, the anions apart and the film unpolarised. Then r²SCAN relaxed it for up to about eight steps at one k-point, with the channel's inner planes held, and lined up the two sides by the potentials at their atoms. The insulator's edges are medians over 6 cells of the glass alone, which PET-MAD quenched and r²SCAN relaxed. They are from PBE0 with 1/ε∞ of exact exchange, in one snapshot of PET-MAD's zero-point and 300 K vibrations. The channel's edges are HSE06's at r²SCAN's lattice, with the valence edge raised as spin–orbit coupling raises r²SCAN's. The code is our DFT code, but for the channel's lattice and spin–orbit shift and the glass's ε∞, which are VASP's.", "check_against_measurements": {"summary": "This method failed its check, against internal photoemission from one group on 12 channels and photoemission from seven groups on silicon. Between channels, a change in the insulator's conduction edge over the channel's valence edge was 0.68 eV off (root mean square), where 0.5 was allowed and predicting no change gives 0.70. A change of insulator was 0.69 eV off for electrons, against 0.64, and 0.87 for holes, against 0.92. Without silica, both were about twice as far off as predicting no change. Against internal photoemission, the conduction edges of insulators other than silica lay 0.5 eV too low on silicon, on average, and 0.5 eV too high on germanium. Barriers for holes were 0.7 eV too high on average, and Al₂O₃'s and HfO₂'s on silicon 0.9 to 2.3 eV too high. Nine of the alloy channels weren't compared, SiGe among them. The channel's gap, which the barrier for electrons subtracts, is unchecked, as are the density, the permittivity and the bonds.", "properties": {}}, "caveats": ["The potential feels no long-range field, and it sets where the ions near the interface end up, and so the interface's dipole. Melting eight pairs again in r²SCAN moved their mean barriers by up to 0.7 eV, and the standard errors leave that out.", "A stack has a gap if r²SCAN gives it over 0.3 eV at its one k-point. The others are averaged in, and the mean is unsound if they are the majority.", "By our own rule, a cell is partly crystallised if its cations' strongest Bragg peak is over half a perfect crystal's. Glassy ones have 0.15 to 0.4 of it, and some lie between.", "The hybrid's gaps of these glasses can miss those of real films by about 2 eV either way. Silica's is 9.9 eV against a measured 8.9 (Afanas'ev and Stesmans, 2000)."], "this_stack": {"electron_barrier_ev": 1.959, "hole_barrier_ev": 1.649, "r2scan_gap_at_one_k_point_ev": 1.502}, "mean_of_all_stacks": {"electron_barrier_ev": 1.958, "hole_barrier_ev": 1.652, "percent_with_a_gap": 90.0}, "partly_crystallised": false, "strongest_bragg_peak_of_the_cations": 0.273, "mean_atom_of_the_channel_faces": {"bonds_to_insulator_anions": 1.938, "bonds_to_insulator_cations": 0.062, "bonds_along_the_face": 0.0, "share_with_under_four_bonds": 0.062}, "largest_force_left_ev_angstrom": 0.095, "quench_ps": 13.8, "structure_from_learned_potential": {"lattice_angstrom": [[11.336, 0.0, 0.0], [0.0, 11.336, 0.0], [0.0, 0.0, 31.813]], "sites_fractional": [["Ga", 0.037, 0.0174, 0.4466], ["Ga", 0.2188, 0.2233, 0.4281], ["Ga", 0.9643, 0.5, 0.4402], ["Ga", 0.2812, 0.7688, 0.4486], ["Ga", 0.4735, 0.9954, 0.4548], ["Ga", 0.7843, 0.2763, 0.4432], ["Ga", 0.543, 0.4928, 0.4531], ["Ga", 0.7159, 0.7436, 0.4498], ["As", 0.1188, 0.3885, 0.3987], ["As", 0.3823, 0.1233, 0.3997], ["As", 0.1342, 0.8694, 0.403], ["As", 0.3851, 0.6125, 0.4089], ["As", 0.6381, 0.3756, 0.3991], ["As", 0.8817, 0.1187, 0.4036], ["As", 0.6113, 0.8838, 0.4056], ["As", 0.8583, 0.6405, 0.4001], ["Ga", 0.9976, 0.2475, 0.3561], ["Ga", 0.251, 0.9976, 0.3558], ["Ga", 0.0007, 0.7517, 0.3572], ["Ga", 0.2558, 0.5063, 0.357], ["Ga", 0.5054, 0.2533, 0.356], ["Ga", 0.7476, 0.9994, 0.3587], ["Ga", 0.4983, 0.749, 0.3592], ["Ga", 0.7516, 0.5047, 0.3545], ["As", 0.125, 0.125, 0.3118], ["As", 0.375, 0.375, 0.3118], ["As", 0.125, 0.625, 0.3118], ["As", 0.375, 0.875, 0.3118], ["As", 0.625, 0.125, 0.3118], ["As", 0.875, 0.375, 0.3118], ["As", 0.625, 0.625, 0.3118], ["As", 0.875, 0.875, 0.3118], ["Ga", 0.0, 0.0, 0.2673], ["Ga", 0.25, 0.25, 0.2673], ["Ga", 0.0, 0.5, 0.2673], ["Ga", 0.25, 0.75, 0.2673], ["Ga", 0.5, 0.0, 0.2673], ["Ga", 0.75, 0.25, 0.2673], ["Ga", 0.5, 0.5, 0.2673], ["Ga", 0.75, 0.75, 0.2673], ["As", 0.125, 0.375, 0.2227], ["As", 0.375, 0.125, 0.2227], ["As", 0.125, 0.875, 0.2227], ["As", 0.375, 0.625, 0.2227], ["As", 0.625, 0.375, 0.2227], ["As", 0.875, 0.125, 0.2227], ["As", 0.625, 0.875, 0.2227], ["As", 0.875, 0.625, 0.2227], ["Ga", 0.0, 0.25, 0.1782], ["Ga", 0.25, 0.0, 0.1782], ["Ga", 0.0, 0.75, 0.1782], ["Ga", 0.25, 0.5, 0.1782], ["Ga", 0.5, 0.25, 0.1782], ["Ga", 0.75, 0.0, 0.1782], ["Ga", 0.5, 0.75, 0.1782], ["Ga", 0.75, 0.5, 0.1782], ["As", 0.125, 0.125, 0.1336], ["As", 0.375, 0.375, 0.1336], ["As", 0.125, 0.625, 0.1336], ["As", 0.375, 0.875, 0.1336], ["As", 0.625, 0.125, 0.1336], ["As", 0.875, 0.375, 0.1336], ["As", 0.625, 0.625, 0.1336], ["As", 0.875, 0.875, 0.1336], ["Ga", 0.9926, 0.0023, 0.0863], ["Ga", 0.2465, 0.2543, 0.0918], ["Ga", 0.0044, 0.4972, 0.0883], ["Ga", 0.2514, 0.7479, 0.09], ["Ga", 0.4994, 0.9985, 0.0901], ["Ga", 0.7608, 0.2395, 0.0891], ["Ga", 0.4977, 0.5011, 0.0895], ["Ga", 0.7552, 0.7507, 0.0867], ["As", 0.131, 0.371, 0.0426], ["As", 0.3752, 0.1334, 0.0512], ["As", 0.1371, 0.8822, 0.0468], ["As", 0.3648, 0.6189, 0.0436], ["As", 0.6324, 0.3688, 0.0517], ["As", 0.8662, 0.1201, 0.0342], ["As", 0.6153, 0.8728, 0.0421], ["As", 0.8955, 0.6291, 0.0416], ["Ga", 0.0388, 0.2228, 0.998], ["Ga", 0.2518, 0.0238, 0.0046], ["Ga", 0.0323, 0.7599, 0.9986], ["Ga", 0.2824, 0.4628, 0.9962], ["Ga", 0.4965, 0.2596, 0.0082], ["Ga", 0.6834, 0.0203, 0.9917], ["Ga", 0.5054, 0.7255, 0.0009], ["Ga", 0.7433, 0.507, 0.0115], ["O", 0.1504, 0.5494, 0.8175], ["La", 0.207, 0.4821, 0.5041], ["La", 0.5815, 0.8679, 0.6778], ["O", 0.042, 0.1187, 0.8227], ["O", 0.2364, 0.1983, 0.6227], ["O", 0.6115, 0.1358, 0.8864], ["O", 0.9327, 0.8379, 0.962], ["O", 0.0065, 0.5715, 0.759], ["O", 0.2455, 0.6719, 0.7004], ["N", 0.2441, 0.4744, 0.631], ["O", 0.2414, 0.4854, 0.9377], ["O", 0.8823, 0.3874, 0.4692], ["La", 0.0213, 0.9178, 0.7951], ["O", 0.792, 0.8421, 0.6899], ["La", 0.8303, 0.4009, 0.5461], ["O", 0.5328, 0.72, 0.8392], ["O", 0.236, 0.29, 0.7855], ["Hf", 0.3087, 0.1225, 0.677], ["N", 0.4297, 0.9119, 0.8857], ["La", 0.8565, 0.688, 0.7358], ["Hf", 0.1312, 0.1166, 0.5286], ["O", 0.9572, 0.3803, 0.604], ["N", 0.4113, 0.3699, 0.9771], ["La", 0.633, 0.9473, 0.7886], ["O", 0.032, 0.3905, 0.6821], ["La", 0.572, 0.5899, 0.7739], ["O", 0.4781, 0.2613, 0.5821], ["Hf", 0.1673, 0.5562, 0.8832], ["Hf", 0.7685, 0.0328, 0.8859], ["Hf", 0.9625, 0.4708, 0.8105], ["O", 0.499, 0.4842, 0.7127], ["La", 0.6668, 0.6842, 0.5479], ["La", 0.8234, 0.0201, 0.5319], ["O", 0.771, 0.098, 0.8266], ["O", 0.8849, 0.1871, 0.6822], ["Hf", 0.3078, 0.4445, 0.7999], ["O", 0.6279, 0.6181, 0.4752], ["O", 0.9593, 0.9524, 0.6531], ["O", 0.1407, 0.158, 0.7015], ["O", 0.9807, 0.1403, 0.561], ["O", 0.6212, 0.608, 0.9949], ["La", 0.157, 0.8303, 0.661], ["O", 0.4399, 0.6161, 0.6459], ["O", 0.5077, 0.3763, 0.4918], ["O", 0.1012, 0.5458, 0.5634], ["O", 0.2097, 0.284, 0.5416], ["O", 0.0509, 0.5804, 0.4786], ["N", 0.6795, 0.3133, 0.6671], ["Hf", 0.0612, 0.5087, 0.6235], ["O", 0.3571, 0.9639, 0.9643], ["O", 0.8713, 0.8552, 0.5728], ["O", 0.6113, 0.7626, 0.7402], ["Hf", 0.8614, 0.8034, 0.6311], ["N", 0.1342, 0.1422, 0.466], ["O", 0.7024, 0.6601, 0.8992], ["La", 0.0259, 0.1931, 0.6317], ["Hf", 0.0282, 0.8271, 0.9114], ["O", 0.2263, 0.7226, 0.5025], ["O", 0.3739, 0.1206, 0.7362], ["La", 0.8744, 0.3599, 0.9117], ["O", 0.3664, 0.1896, 0.9027], ["O", 0.8667, 0.1527, 0.9134], ["O", 0.8493, 0.8113, 0.7973], ["La", 0.6347, 0.5223, 0.648], ["O", 0.6951, 0.7333, 0.6267], ["Hf", 0.6239, 0.1867, 0.6266], ["O", 0.5329, 0.1496, 0.7976], ["Hf", 0.1466, 0.319, 0.7262], ["N", 0.8062, 0.5666, 0.812], ["O", 0.7616, 0.8224, 0.4975], ["O", 0.3102, 0.9519, 0.6681], ["O", 0.7483, 0.2801, 0.7569], ["O", 0.7775, 0.5169, 0.7044], ["O", 0.1709, 0.9314, 0.904], ["Hf", 0.3351, 0.6219, 0.5954], ["O", 0.7051, 0.0319, 0.6415], ["O", 0.5644, 0.1331, 0.9761], ["O", 0.6592, 0.0143, 0.7226], ["Hf", 0.5757, 0.8055, 0.8941], ["La", 0.0065, 0.7217, 0.5305], ["Hf", 0.3626, 0.7769, 0.8246], ["Hf", 0.3774, 0.3637, 0.9149], ["O", 0.9387, 0.9515, 0.8791], ["O", 0.9775, 0.6696, 0.64], ["O", 0.0046, 0.9708, 0.502], ["O", 0.4242, 0.916, 0.7943], ["O", 0.9007, 0.0438, 0.7531], ["O", 0.447, 0.739, 0.5616], ["La", 0.0727, 0.1207, 0.9013], ["Hf", 0.9011, 0.1886, 0.7931], ["O", 0.7282, 0.2263, 0.494], ["O", 0.362, 0.6292, 0.7872], ["O", 0.0503, 0.7898, 0.7338], ["O", 0.1477, 0.7332, 0.9516], ["O", 0.5346, 0.4261, 0.8966], ["La", 0.5291, 0.2624, 0.7256], ["Hf", 0.8258, 0.0228, 0.6942], ["O", 0.3771, 0.8795, 0.4773], ["O", 0.7404, 0.4566, 0.9549], ["O", 0.2276, 0.4859, 0.7421], ["O", 0.8542, 0.6016, 0.5423], ["Hf", 0.3144, 0.3293, 0.5897], ["Hf", 0.4812, 0.0634, 0.9216], ["La", 0.6357, 0.2831, 0.8331], ["O", 0.9869, 0.3309, 0.7649], ["O", 0.4819, 0.1504, 0.6616], ["Hf", 0.3114, 0.8232, 0.9266], ["O", 0.3162, 0.3256, 0.6966], ["O", 0.2697, 0.7076, 0.8772], ["O", 0.3498, 0.4855, 0.555], ["Hf", 0.5678, 0.2359, 0.5231], ["O", 0.6531, 0.9532, 0.9349], ["O", 0.0168, 0.4647, 0.8745], ["Hf", 0.3082, 0.838, 0.5423], ["La", 0.3402, 0.1026, 0.8017], ["O", 0.6967, 0.194, 0.569], ["O", 0.984, 0.6987, 0.8714], ["O", 0.197, 0.8017, 0.7991], ["Hf", 0.8266, 0.3452, 0.7051], ["O", 0.2878, 0.4323, 0.8635], ["O", 0.5159, 0.0851, 0.5001], ["O", 0.136, 0.1036, 0.9758], ["O", 0.6676, 0.4887, 0.5782], ["O", 0.8608, 0.3228, 0.8361], ["Hf", 0.8182, 0.7098, 0.8481], ["Hf", 0.3338, 0.5118, 0.6878], ["Hf", 0.1625, 0.6615, 0.7579], ["O", 0.0307, 0.2933, 0.9457], ["N", 0.4761, 0.7144, 0.941], ["Hf", 0.6018, 0.5559, 0.9337], ["N", 0.2195, 0.76, 0.5919], ["O", 0.4814, 0.4011, 0.7978], ["O", 0.7138, 0.87, 0.8595], ["O", 0.243, 0.0004, 0.5495]]}, "structure_after_r2scan": {"lattice_angstrom": [[11.336, 0.0, 0.0], [0.0, 11.336, 0.0], [0.0, 0.0, 31.813]], "sites_fractional": [["Ga", 0.0378, 0.0096, 0.4478], ["Ga", 0.2098, 0.2222, 0.4312], ["Ga", 0.9613, 0.5031, 0.4405], ["Ga", 0.2809, 0.7748, 0.447], ["Ga", 0.4724, 0.0021, 0.4538], ["Ga", 0.7856, 0.2738, 0.4426], ["Ga", 0.5485, 0.4998, 0.4522], ["Ga", 0.7085, 0.754, 0.449], ["As", 0.1152, 0.388, 0.3994], ["As", 0.377, 0.1296, 0.4003], ["As", 0.136, 0.8717, 0.401], ["As", 0.3848, 0.6144, 0.4086], ["As", 0.639, 0.3759, 0.3988], ["As", 0.885, 0.1172, 0.4033], ["As", 0.6077, 0.8902, 0.4032], ["As", 0.8551, 0.645, 0.4004], ["Ga", 0.9974, 0.2465, 0.3561], ["Ga", 0.2525, 0.0004, 0.3557], ["Ga", 0.0002, 0.7511, 0.3574], ["Ga", 0.2552, 0.5051, 0.3577], ["Ga", 0.5047, 0.2545, 0.3564], ["Ga", 0.7491, 0.0008, 0.3584], ["Ga", 0.4983, 0.7495, 0.3589], ["Ga", 0.7524, 0.5059, 0.3549], ["As", 0.125, 0.125, 0.3118], ["As", 0.375, 0.375, 0.3118], ["As", 0.125, 0.625, 0.3118], ["As", 0.375, 0.875, 0.3118], ["As", 0.625, 0.125, 0.3118], ["As", 0.875, 0.375, 0.3118], ["As", 0.625, 0.625, 0.3118], ["As", 0.875, 0.875, 0.3118], ["Ga", 0.0, 0.0, 0.2673], ["Ga", 0.25, 0.25, 0.2673], ["Ga", 0.0, 0.5, 0.2673], ["Ga", 0.25, 0.75, 0.2673], ["Ga", 0.5, 0.0, 0.2673], ["Ga", 0.75, 0.25, 0.2673], ["Ga", 0.5, 0.5, 0.2673], ["Ga", 0.75, 0.75, 0.2673], ["As", 0.125, 0.375, 0.2227], ["As", 0.375, 0.125, 0.2227], ["As", 0.125, 0.875, 0.2227], ["As", 0.375, 0.625, 0.2227], ["As", 0.625, 0.375, 0.2227], ["As", 0.875, 0.125, 0.2227], ["As", 0.625, 0.875, 0.2227], ["As", 0.875, 0.625, 0.2227], ["Ga", 0.0, 0.25, 0.1782], ["Ga", 0.25, 0.0, 0.1782], ["Ga", 0.0, 0.75, 0.1782], ["Ga", 0.25, 0.5, 0.1782], ["Ga", 0.5, 0.25, 0.1782], ["Ga", 0.75, 0.0, 0.1782], ["Ga", 0.5, 0.75, 0.1782], ["Ga", 0.75, 0.5, 0.1782], ["As", 0.125, 0.125, 0.1336], ["As", 0.375, 0.375, 0.1336], ["As", 0.125, 0.625, 0.1336], ["As", 0.375, 0.875, 0.1336], ["As", 0.625, 0.125, 0.1336], ["As", 0.875, 0.375, 0.1336], ["As", 0.625, 0.625, 0.1336], ["As", 0.875, 0.875, 0.1336], ["Ga", 0.9933, 0.9988, 0.0842], ["Ga", 0.2464, 0.2538, 0.0916], ["Ga", 0.0045, 0.4966, 0.0886], ["Ga", 0.2488, 0.749, 0.0892], ["Ga", 0.4991, 0.9989, 0.09], ["Ga", 0.7613, 0.2388, 0.089], ["Ga", 0.4975, 0.5015, 0.0898], ["Ga", 0.7539, 0.7513, 0.0866], ["As", 0.1317, 0.373, 0.0429], ["As", 0.3725, 0.1306, 0.0506], ["As", 0.1308, 0.8701, 0.0417], ["As", 0.3644, 0.6191, 0.044], ["As", 0.6293, 0.3669, 0.052], ["As", 0.8648, 0.1205, 0.0333], ["As", 0.6147, 0.8739, 0.0419], ["As", 0.8896, 0.6235, 0.0416], ["Ga", 0.0377, 0.2266, 0.9982], ["Ga", 0.2468, 0.0209, 0.0042], ["Ga", 0.0177, 0.7411, 0.9938], ["Ga", 0.2846, 0.4634, 0.9968], ["Ga", 0.4941, 0.26, 0.0081], ["Ga", 0.6787, 0.0219, 0.9911], ["Ga", 0.503, 0.7279, 0.0008], ["Ga", 0.735, 0.5061, 0.0108], ["O", 0.1455, 0.5589, 0.8192], ["La", 0.2148, 0.5065, 0.5016], ["La", 0.5751, 0.8761, 0.6755], ["O", 0.0417, 0.1218, 0.8224], ["O", 0.2285, 0.2149, 0.6149], ["O", 0.5991, 0.1389, 0.8848], ["O", 0.9175, 0.8288, 0.9606], ["O", 0.0037, 0.5819, 0.7596], ["O", 0.2359, 0.6847, 0.7011], ["N", 0.2489, 0.4933, 0.6288], ["O", 0.2423, 0.4849, 0.9391], ["O", 0.877, 0.3899, 0.4685], ["La", 0.0043, 0.9178, 0.7984], ["O", 0.7906, 0.8553, 0.6894], ["La", 0.8243, 0.4185, 0.5455], ["O", 0.5381, 0.7351, 0.8361], ["O", 0.2321, 0.2992, 0.7837], ["Hf", 0.3007, 0.1386, 0.6715], ["N", 0.4217, 0.9124, 0.8851], ["La", 0.8519, 0.696, 0.7339], ["Hf", 0.1544, 0.1447, 0.5322], ["O", 0.9559, 0.394, 0.6016], ["N", 0.413, 0.3722, 0.9768], ["La", 0.6271, 0.9569, 0.7872], ["O", 0.0444, 0.4098, 0.678], ["La", 0.5658, 0.5968, 0.7721], ["O", 0.4785, 0.2752, 0.5806], ["Hf", 0.164, 0.565, 0.8875], ["Hf", 0.7605, 0.0456, 0.886], ["Hf", 0.9552, 0.4857, 0.8114], ["O", 0.4922, 0.4939, 0.7114], ["La", 0.6673, 0.705, 0.5479], ["La", 0.8266, 0.0233, 0.5263], ["O", 0.768, 0.1106, 0.8268], ["O", 0.878, 0.2021, 0.683], ["Hf", 0.2983, 0.4539, 0.8013], ["O", 0.6247, 0.6289, 0.4737], ["O", 0.955, 0.9662, 0.651], ["O", 0.1335, 0.1747, 0.6961], ["O", 0.9975, 0.1385, 0.5584], ["O", 0.6165, 0.6099, 0.9949], ["La", 0.1519, 0.8422, 0.6608], ["O", 0.4365, 0.6402, 0.6482], ["O", 0.5245, 0.3833, 0.4916], ["O", 0.0986, 0.5517, 0.5609], ["O", 0.2287, 0.3079, 0.535], ["O", 0.0522, 0.5912, 0.4749], ["N", 0.6693, 0.3246, 0.6681], ["Hf", 0.0624, 0.5219, 0.622], ["O", 0.3547, 0.9664, 0.9638], ["O", 0.8564, 0.8582, 0.5706], ["O", 0.6011, 0.7667, 0.7353], ["Hf", 0.8581, 0.8183, 0.6302], ["N", 0.1295, 0.1352, 0.4694], ["O", 0.6902, 0.663, 0.8977], ["La", 0.0166, 0.2074, 0.6304], ["Hf", 0.0094, 0.8262, 0.9092], ["O", 0.2265, 0.7324, 0.501], ["O", 0.3598, 0.1278, 0.7315], ["La", 0.8754, 0.3695, 0.9131], ["O", 0.3554, 0.1906, 0.9037], ["O", 0.8568, 0.165, 0.9145], ["O", 0.8176, 0.8229, 0.7925], ["La", 0.6299, 0.5382, 0.6488], ["O", 0.6912, 0.7469, 0.6267], ["Hf", 0.6204, 0.2006, 0.6258], ["O", 0.5201, 0.1615, 0.7956], ["Hf", 0.1408, 0.3328, 0.7242], ["N", 0.7939, 0.5716, 0.8076], ["O", 0.7358, 0.846, 0.4953], ["O", 0.3013, 0.9683, 0.663], ["O", 0.7333, 0.2931, 0.759], ["O", 0.7745, 0.526, 0.7029], ["O", 0.1572, 0.9238, 0.9095], ["Hf", 0.3394, 0.6403, 0.5958], ["O", 0.7024, 0.0464, 0.6403], ["O", 0.5623, 0.1355, 0.9755], ["O", 0.6545, 0.027, 0.7216], ["Hf", 0.5744, 0.8129, 0.8947], ["La", 0.0066, 0.7323, 0.5291], ["Hf", 0.3609, 0.7864, 0.8242], ["Hf", 0.3715, 0.3649, 0.9145], ["O", 0.932, 0.967, 0.8817], ["O", 0.9757, 0.6848, 0.6365], ["O", 0.9848, 0.9343, 0.495], ["O", 0.4204, 0.9239, 0.7925], ["O", 0.8961, 0.0556, 0.7534], ["O", 0.4494, 0.7589, 0.5616], ["La", 0.0685, 0.1205, 0.9032], ["Hf", 0.9032, 0.1976, 0.7942], ["O", 0.7282, 0.2107, 0.4912], ["O", 0.3548, 0.6396, 0.7873], ["O", 0.0438, 0.8018, 0.736], ["O", 0.1119, 0.6954, 0.9409], ["O", 0.5269, 0.4299, 0.8955], ["La", 0.5137, 0.273, 0.7251], ["Hf", 0.8204, 0.0351, 0.6943], ["O", 0.3766, 0.8846, 0.4748], ["O", 0.7328, 0.4603, 0.9538], ["O", 0.2236, 0.4969, 0.7424], ["O", 0.8475, 0.6142, 0.5339], ["Hf", 0.3196, 0.351, 0.5873], ["Hf", 0.4731, 0.0688, 0.922], ["La", 0.6276, 0.291, 0.8314], ["O", 0.9788, 0.3399, 0.7625], ["O", 0.4738, 0.1658, 0.6583], ["Hf", 0.3105, 0.8267, 0.9251], ["O", 0.3088, 0.339, 0.6938], ["O", 0.2718, 0.71, 0.8767], ["O", 0.3585, 0.5064, 0.5541], ["Hf", 0.5711, 0.2395, 0.5222], ["O", 0.6467, 0.9563, 0.9348], ["O", 0.003, 0.4951, 0.8768], ["Hf", 0.3098, 0.8507, 0.5407], ["La", 0.3248, 0.1061, 0.7974], ["O", 0.7, 0.2186, 0.5688], ["O", 0.96, 0.732, 0.8587], ["O", 0.1934, 0.8174, 0.8006], ["Hf", 0.8112, 0.3529, 0.7077], ["O", 0.2783, 0.4335, 0.8648], ["O", 0.5098, 0.0913, 0.4998], ["O", 0.1317, 0.1049, 0.9769], ["O", 0.6684, 0.5112, 0.5796], ["O", 0.8656, 0.3338, 0.8368], ["Hf", 0.7924, 0.7172, 0.8429], ["Hf", 0.3277, 0.5272, 0.6878], ["Hf", 0.1583, 0.6734, 0.7596], ["O", 0.0345, 0.2967, 0.9454], ["N", 0.4706, 0.7178, 0.9409], ["Hf", 0.5922, 0.5582, 0.9334], ["N", 0.2189, 0.7722, 0.5901], ["O", 0.4729, 0.4133, 0.7974], ["O", 0.708, 0.884, 0.86], ["O", 0.2556, 0.0146, 0.548]]}, "definitions": "The barrier for holes is the channel's valence edge less the insulator's, and that for electrons is the insulator's conduction edge less the channel's. By our own rule, the glass's valence edge passes over one filled level for every 20 anions, which in oxides usually puts it 0.2 to 0.7 eV under the highest, and with nitrogen can put it further. Its conduction edge passes over up to as many empty levels that are spread over fewer than ten atoms.", "run_times": ["r²SCAN and HSE06 on the channel's crystal in our DFT code (8 atoms): 46 s on 16 vCPUs (Intel Xeon).", "melt, quench and vibrations of the glass with PET-MAD, 6 runs (95 atoms): 2,082 to 2,188 s each on 4 vCPUs (AMD EPYC).", "r²SCAN relaxation of the glass in our DFT code, 6 runs (95 atoms): 188 to 1,425 s each on 16 vCPUs (AMD EPYC, Intel Xeon).", "levels of the glass in our DFT code, once with HSE06 and twice with dielectric-dependent PBE0, 6 runs (95 atoms): 432 to 1,003 s each on 16 vCPUs (AMD EPYC, Intel Xeon).", "melt and quench of the insulator on the channel with PET-MAD, 10 runs (222 atoms): 527 to 1,521 s each on 16 vCPUs (AMD EPYC, Intel Xeon).", "r²SCAN relaxation of the stack in our DFT code, 10 runs (222 atoms): 292 to 665 s each on 16 vCPUs (AMD EPYC, Intel Xeon)."]}